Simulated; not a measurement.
{"formula": "C12H32Br2CuO10", "space_group": "P-1", "property": "electric field gradients and quadrupole couplings", "method": {"name": "r²SCAN+rVV10", "program": "dft", "known_error": "In our tests on 74 crystals, none a known magnet or with a U, 83 quadrupole couplings lay typically 10% from the measured ones, but small ones can be far off, and in four salts with nearly degenerate d orbitals Fe's Mössbauer splittings were mostly 1.6 to 3 times too large."}, "notes": ["The gradients are for atoms at rest. Vzz is the tensor's principal value of largest size. A coupling is the size of eQVzz/h, for the isotope's tabulated quadrupole moment Q (Stone, IAEA, INDC(NDS)-0833, 2021). A site's number counts its element's sites in the structure's order.", "The gradients are those of the magnetic state, whose order, uneven filling of the orbitals or slight distortion can give a site a gradient or an asymmetry that the structure's symmetry forbids. Where it makes a site's atoms differ, the largest is given. An NQR line leaves out the hyperfine field of that order, which would split it.", "Our tests had no ²H. Where water or a CH₃, NH₃ or NH₄ group turns, a measured coupling is an average, and can be far smaller.", "The remaining notes are on the crystal's structure and ground state.", "r²SCAN binds monovalent Cu in oxides too weakly against divalent Cu and the metal, by about 0.1 eV for each Cu atom in our test against measurement. So it makes Cu₂O unstable against CuO and Cu, though the real one is stable. r²SCAN binds monovalent Cu in halides too weakly against divalent Cu and the metal, by 0.3 to 0.5 eV for each Cu atom in our tests against measurement. So it makes the real CuCl, CuBr and CuI unstable, and halides with less Cu too stable.", "Without a U, the gap in r²SCAN+rVV10 of a compound with moments on an open d shell can be several times too narrow.", "r²SCAN+rVV10 can choose the wrong magnetic order, or give one to a crystal that really has none."], "caution": "Some of these results are doubtful; see the notes after them.", "values": {"sites": {"Cu": {"Vzz_1e21_V_per_m2": -6.13, "asymmetry": 0.26, "Vzz_axis": "at 86° to its shortest bond (to O)", "isotope": "63Cu", "quadrupole_coupling_size_MHz": 32.6, "highest_NQR_line_MHz": 16.5}, "H1": {"Vzz_1e21_V_per_m2": 2.65, "asymmetry": 0.07, "isotope": "2H", "quadrupole_coupling_size_MHz": 0.183, "highest_NQR_line_MHz": 0.14}, "H2": {"Vzz_1e21_V_per_m2": 2.58, "asymmetry": 0.08, "isotope": "2H", "quadrupole_coupling_size_MHz": 0.179, "highest_NQR_line_MHz": 0.137}, "H3": {"Vzz_1e21_V_per_m2": 2.56, "asymmetry": 0.08, "isotope": "2H", "quadrupole_coupling_size_MHz": 0.177, "highest_NQR_line_MHz": 0.136}, "H4": {"Vzz_1e21_V_per_m2": 2.57, "asymmetry": 0.07, "isotope": "2H", "quadrupole_coupling_size_MHz": 0.178, "highest_NQR_line_MHz": 0.137}, "H5": {"Vzz_1e21_V_per_m2": 2.56, "asymmetry": 0.12, "isotope": "2H", "quadrupole_coupling_size_MHz": 0.177, "highest_NQR_line_MHz": 0.138}, "H6": {"Vzz_1e21_V_per_m2": 2.64, "asymmetry": 0.08, "isotope": "2H", "quadrupole_coupling_size_MHz": 0.182, "highest_NQR_line_MHz": 0.141}, "H7": {"Vzz_1e21_V_per_m2": 3.03, "asymmetry": 0.1, "isotope": "2H", "quadrupole_coupling_size_MHz": 0.209, "highest_NQR_line_MHz": 0.162}, "H8": {"Vzz_1e21_V_per_m2": 2.53, "asymmetry": 0.08, "isotope": "2H", "quadrupole_coupling_size_MHz": 0.175, "highest_NQR_line_MHz": 0.135}, "H9": {"Vzz_1e21_V_per_m2": 2.61, "asymmetry": 0.07, "isotope": "2H", "quadrupole_coupling_size_MHz": 0.18, "highest_NQR_line_MHz": 0.138}, "H10": {"Vzz_1e21_V_per_m2": 3.8, "asymmetry": 0.11, "isotope": "2H", "quadrupole_coupling_size_MHz": 0.263, "highest_NQR_line_MHz": 0.204}, "H11": {"Vzz_1e21_V_per_m2": 2.56, "asymmetry": 0.07, "isotope": "2H", "quadrupole_coupling_size_MHz": 0.177, "highest_NQR_line_MHz": 0.136}, "H12": {"Vzz_1e21_V_per_m2": 2.55, "asymmetry": 0.07, "isotope": "2H", "quadrupole_coupling_size_MHz": 0.176, "highest_NQR_line_MHz": 0.136}, "H13": {"Vzz_1e21_V_per_m2": 3.64, "asymmetry": 0.11, "isotope": "2H", "quadrupole_coupling_size_MHz": 0.252, "highest_NQR_line_MHz": 0.196}, "H14": {"Vzz_1e21_V_per_m2": 2.66, "asymmetry": 0.07, "isotope": "2H", "quadrupole_coupling_size_MHz": 0.184, "highest_NQR_line_MHz": 0.141}, "H15": {"Vzz_1e21_V_per_m2": 2.59, "asymmetry": 0.07, "isotope": "2H", "quadrupole_coupling_size_MHz": 0.179, "highest_NQR_line_MHz": 0.137}, "H16": {"Vzz_1e21_V_per_m2": 2.62, "asymmetry": 0.08, "isotope": "2H", "quadrupole_coupling_size_MHz": 0.181, "highest_NQR_line_MHz": 0.139}, "C1": {"Vzz_1e21_V_per_m2": 3.95, "asymmetry": 0.15}, "C2": {"Vzz_1e21_V_per_m2": 4.09, "asymmetry": 0.11}, "C3": {"Vzz_1e21_V_per_m2": 3.89, "asymmetry": 0.14}, "C4": {"Vzz_1e21_V_per_m2": 3.98, "asymmetry": 0.17}, "C5": {"Vzz_1e21_V_per_m2": 4.21, "asymmetry": 0.21}, "C6": {"Vzz_1e21_V_per_m2": 4.01, "asymmetry": 0.11}, "O1": {"Vzz_1e21_V_per_m2": -12.3, "asymmetry": 0.42, "isotope": "17O", "quadrupole_coupling_size_MHz": 7.63, "highest_NQR_line_MHz": 2.22}, "O2": {"Vzz_1e21_V_per_m2": -19.3, "asymmetry": 0.81, "isotope": "17O", "quadrupole_coupling_size_MHz": 12.0, "highest_NQR_line_MHz": 3.27}, "O3": {"Vzz_1e21_V_per_m2": -13.6, "asymmetry": 0.82, "isotope": "17O", "quadrupole_coupling_size_MHz": 8.45, "highest_NQR_line_MHz": 2.3}, "O4": {"Vzz_1e21_V_per_m2": -19.1, "asymmetry": 0.83, "isotope": "17O", "quadrupole_coupling_size_MHz": 11.8, "highest_NQR_line_MHz": 3.21}, "O5": {"Vzz_1e21_V_per_m2": -19.0, "asymmetry": 0.81, "isotope": "17O", "quadrupole_coupling_size_MHz": 11.8, "highest_NQR_line_MHz": 3.21}, "Br": {"Vzz_1e21_V_per_m2": 28.4, "asymmetry": 0.31, "isotope": "79Br", "quadrupole_coupling_size_MHz": 212, "highest_NQR_line_MHz": 108}}}, "structure": {"cell": {"a": 7.113, "b": 8.261, "c": 9.855, "alpha": 73.8, "beta": 68.43, "gamma": 73.18}, "sites": [["Cu", "1a", 0, 0, 0], ["H", "2i", 0.0526, 0.9107, 0.4188], ["H", "2i", 0.0692, 0.736, 0.6642], ["H", "2i", 0.1821, 0.735, 0.326], ["H", "2i", 0.1642, 0.5588, 0.5704], ["H", "2i", 0.1957, 0.0648, 0.7139], ["H", "2i", 0.2545, 0.9881, 0.1486], ["H", "2i", 0.2325, 0.8623, 0.7825], ["H", "2i", 0.2696, 0.2876, 0.0999], ["H", "2i", 0.28, 0.4242, 0.295], ["H", "2i", 0.3154, 0.1387, 0.4711], ["H", "2i", 0.2776, 0.4852, 0.7918], ["H", "2i", 0.4874, 0.8843, 0.1941], ["H", "2i", 0.4352, 0.1968, 0.5451], ["H", "2i", 0.4588, 0.4804, 0.1171], ["H", "2i", 0.5325, 0.1794, 0.0788], ["H", "2i", 0.4925, 0.4889, 0.6253], ["C", "2i", 0.2055, 0.8368, 0.3663], ["C", "2i", 0.2095, 0.657, 0.6008], ["C", "2i", 0.326, 0.952, 0.2372], ["C", "2i", 0.3871, 0.2341, 0.1573], ["C", "2i", 0.3548, 0.5681, 0.6904], ["C", "2i", 0.4206, 0.3737, 0.2106], ["O", "2i", 0.1354, 0.9737, 0.7972], ["O", "2i", 0.3211, 0.103, 0.2822], ["O", "2i", 0.298, 0.1819, 0.5582], ["O", "2i", 0.3162, 0.7637, 0.4709], ["O", "2i", 0.4156, 0.6963, 0.7267], ["Br", "2i", 0.0387, 0.6937, 0.0739]], "relaxed_in": "r²SCAN+rVV10", "starting_structure": "a measured one from the Crystallography Open Database"}, "ground_state": {"method": "r²SCAN+rVV10", "program": "dft", "energy_above_hull_meV_per_atom": 163, "magnetic_order": "ferromagnetic", "kind_of_order_is_decided_in_this_method": false}, "notes_on_the_results": {"notes": ["By Löwdin's projections, Cu's d orbitals hold 9.38 electrons, and dxy + dx²−y² − (dxz + dyz)/2 − dz² is −0.51, with z along the axis of Vzz. These counts move charge from anions to cations, so they compare only between sites with like neighbours, and to about 0.03 electron. A positive imbalance makes Vzz more positive, but uneven p orbitals, which aren't counted, often outweigh it.", "Where the asymmetry is near 1, Vzz's sign and axis say little.", "The remaining notes are on the crystal's structure and ground state.", "The crystal's relaxation moved far from the starting structure.", "Its volume ends 9% smaller than in the measured structure from which it began. The calculation leaves out thermal and zero-point expansion.", "The magnetic order is undecided, since the lowest states are too close to rank with confidence. The spins lie 7.1 Å or more apart and hardly couple, so they would be paramagnetic at all but the lowest temperatures.", "The gap depends on the order: in r²SCAN+rVV10 and on the same k-points, another state, with opposed spins and no net moment, has a gap that is 0.11 eV wider."]}, "run_times": {"this_property": ["r²SCAN+rVV10 single point with electric field gradients (57 atoms, 96 k-points, spin-polarised): 95 s on 16 vCPUs (Intel Xeon).", "r²SCAN+rVV10 single point (57 atoms, 96 k-points, spin-polarised): 2.5 min on 16 vCPUs (Intel Xeon).", "Together these used 65 vCPU-minutes."]}}